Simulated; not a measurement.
{"formula": "KSiH3", "space_group": "Pnma", "property": "Seebeck coefficient against doping and temperature", "of": {"carriers": "electrons"}, "method": {"name": "Boltzmann equation at a constant relaxation time, on HSE06's bands with spin–orbit coupling, as our own script fitted them to its levels and r²SCAN's", "program": "The DFT code and BoltzTraP2 26.3.1", "known_error": "In our only tests with gaps over 1 eV in r²SCAN, on three oxides and TiCoSb, whose gaps reach 2.2 eV, it fell short of all 14 measured coefficients, typically by a third. Our checks add no k-points between the lines that a note describes, so a value can occasionally be off by several times what they show, above all where many bands cross near an edge, as in a supercell."}, "notes": ["Each mass is that of one parabolic band with as many electrons and the same conductivity or Seebeck coefficient.", "The values without an axis are for grains of all orientations side by side.", "While one sign of carrier conducts, the coefficient depends on how the relaxation time changes with energy, and not on its length. The second set of values has scattering in proportion to the density of states, which in doped crystals missed measurements by more, nearly always falling short, and sometimes had the wrong sign.", "Doping only moves the Fermi level in the static crystal's bands, which is crude at 10²¹ per cm³. Phonon drag and polarons are left out, and whether the crystal can be so doped or so heated isn't calculated.", "The remaining notes are on the crystal's structure and ground state.", "The gap in r²SCAN is typically 20 to 30% too narrow, by our tests."], "values": {"net_doping_per_cm3": [1e+18, 1e+19, 1e+20, 1e+21], "seebeck_coefficient_microvolt_per_K": {"300 K": [-466, -275, -133, -81], "600 K": [-635, -439, -263, -136], "900 K": [-729, -532, -340, -175]}, "seebeck_coefficient_with_scattering_by_density_of_states_microvolt_per_K": {"300 K": [-395, -203, -38, -34], "600 K": [-506, -309, -126, -50], "900 K": [-590, -392, -204, -83]}, "seebeck_coefficient_by_axis_microvolt_per_K": {"a": {"300 K": [-483, -293, -161, -73], "600 K": [-657, -461, -280, -132], "900 K": [-740, -542, -349, -176]}, "b": {"300 K": [-458, -266, -116, -90], "600 K": [-622, -426, -253, -145], "900 K": [-730, -532, -343, -186]}, "c": {"300 K": [-466, -275, -133, -80], "600 K": [-632, -436, -260, -129], "900 K": [-719, -521, -330, -160]}}, "conductivity_over_relaxation_time_1e18_per_ohm_m_s": {"300 K": [0.036, 0.36, 3.1, 20], "600 K": [0.026, 0.26, 2.4, 19], "900 K": [0.022, 0.22, 2.1, 19]}, "conductivity_over_relaxation_time_by_axis_1e18_per_ohm_m_s": {"a": {"300 K": [0.025, 0.25, 2.4, 19], "600 K": [0.022, 0.22, 2.1, 18], "900 K": [0.019, 0.19, 1.9, 17]}, "b": {"300 K": [0.047, 0.46, 3.7, 20], "600 K": [0.031, 0.31, 2.8, 21], "900 K": [0.025, 0.25, 2.4, 21]}, "c": {"300 K": [0.037, 0.36, 3.1, 20], "600 K": [0.027, 0.26, 2.4, 19], "900 K": [0.021, 0.21, 2.1, 18]}}, "fermi_level_above_the_conduction_band_bottom_eV": {"300 K": [-0.07, -0.01, 0.08, 0.21], "600 K": [-0.23, -0.1, 0.02, 0.19], "900 K": [-0.42, -0.24, -0.05, 0.16]}, "conductivity_mass_in_electron_masses": {"300 K": [0.78, 0.79, 0.92, 1.4], "600 K": [1.1, 1.1, 1.2, 1.4], "900 K": [1.3, 1.3, 1.3, 1.5]}, "seebeck_mass_in_electron_masses": {"300 K": [0.81, 0.83, 1.1, 2.8], "600 K": [1.5, 1.5, 1.8, 2.6], "900 K": [2.1, 2.1, 2.2, 2.6]}, "highest_power_factor_over_relaxation_time_1e10_W_per_m_K2_s": {"300 K": 13, "600 K": 36, "900 K": 57}, "doping_at_that_power_factor_per_cm3": {"300 K": 1e+21, "600 K": 1e+21, "900 K": 1e+21}, "seebeck_coefficient_at_that_power_factor_microvolt_per_K": {"300 K": -81, "600 K": -136, "900 K": -175}, "with_a_coefficient_of_at_least_100_microvolt_per_K": {"highest_power_factor_over_relaxation_time_1e10_W_per_m_K2_s": {"300 K": 11}, "doping_at_that_power_factor_per_cm3": {"300 K": 5e+20}, "seebeck_coefficient_at_that_power_factor_microvolt_per_K": {"300 K": -100}}, "gap_of_these_bands_eV": 3.24}, "structure": {"cell": {"a": 8.761, "b": 5.343, "c": 6.832}, "sites": [["K", "4c", 0.188, 0.25, 0.1529], ["Si", "4c", 0.0463, 0.25, 0.6533], ["H", "4c", 0.3745, 0.25, 0.8051], ["H", "8d", 0.0794, 0.0408, 0.8033]], "relaxed_in": "r²SCAN", "starting_structure": "a measured one from the Crystallography Open Database"}, "ground_state": {"method": "r²SCAN", "program": "dft", "energy_above_hull_meV_per_atom": 40, "magnetic_order": "none"}, "notes_on_the_results": {"notes": ["The bands are r²SCAN's, corrected by a fit to HSE06's own levels at 46 k-points. Near the edges the fit misses a point that is left out of it by about 5 meV, on average.", "The bands have a gap of 3.24 eV, against a gap of 2.70 eV in r²SCAN with spin–orbit coupling.", "Within 0.3 eV of their bottom, the conduction bands have minima at Γ (one valley), at Γ (one valley, 0.12 eV higher), at a point near k = (0.19, 0.19, 0) (4 valleys, 0.15 eV higher) and at the zone-boundary point k = (0, 0, 0.5) (one valley, 0.29 eV higher). Here k is in the reciprocal axes of the conventional cell. Valleys with a barrier of under 15 meV between them count as one. Where two bands cross, the interpolation can make the crossing look like a valley.", "The sums count the calculated bands' states within 1.2 eV of the band edges, with BoltzTraP2's limit on the Fermi function's argument (fd._FD_XMAX) set to 60. For the second set, our script finds the mean squared velocity at each energy in bins of 0.005 meV, on up to eight randomly shifted k-meshes.", "BoltzTraP2 interpolated the bands from 350 k-points that symmetry leaves distinct, and misses further points near the edges by about 3 meV. The crystal's lattice planes lie up to 8.8 Å apart, so each k-point near a band edge was put on a line of 12 across the zone, at right angles to those planes. As a check, the sums were repeated with lines of half as many, and with a Fourier series that is smoother from one line to the next, each time with other random shifts. That changes the given tables of Seebeck coefficients and conductivities by 4% or less, with a coefficient's size taken as at least 86 μV/K and at most 500.", "The highest power factor is sought among the dopings of 10¹⁷ to 10²¹ per cm³ that give the coefficient the carriers' own sign, and leave the Fermi level within 0.5 eV of the gap. At 300, 600 and 900 K it is still rising at one of those limits. At 300 K its coefficient is under 100 μV/K in size, so the carriers' own conduction of heat would leave a poor thermoelectric."]}, "run_times": {"this_property": ["r²SCAN+SOC single point with band energies, 5 runs (20 atoms, 36 k-points): from 4 s (bands at 7 k-points) to 19 s (bands at 87 k-points) on 16 vCPUs, summing to 46 s.", "Gaussian-process model of a hybrid's correction to the bands, 3 runs: 1 s each on 4 vCPUs (Intel Xeon), summing to 3 s.", "HSE06+SOC single point with band energies, 2 runs (20 atoms, 24 k-points, light settings): 46 s (bands at 16 k-points) and 2.0 min (bands at 20 k-points) on 16 vCPUs.", "r²SCAN+SOC single point with band energies, 2 runs (20 atoms, 36 k-points): 26 s (bands at 112 k-points) and 56 s (bands at 113 k-points) on 16 vCPUs (Intel Xeon).", "BoltzTraP2, band interpolation and Boltzmann transport, 3 runs (20 atoms, 10 bands): from 15 s to 22 s (both of those: 350 irreducible k-points) on 4 vCPUs (AMD EPYC), summing to 53 s.", "BoltzTraP2, band interpolation and search for valleys (20 atoms, 10 bands, 131 irreducible k-points): 3 s on 4 vCPUs (AMD EPYC).", "Together these used 82 vCPU-minutes."]}}